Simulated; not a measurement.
{"formula": "Ca4Al6WO16", "space_group": "I-43m", "property": "a first look at the mean thermal expansion and, from orthorhombic up, each axis's", "method": {"name": "quasi-harmonic phonons in a learned potential, starting from the crystal as relaxed in r²SCAN", "program": "the learned potential PET-OMAD", "settings": {"potential": "PET-OMAD"}, "in_general": "The potential, not DFT, relaxes the crystal, whose phonons are calculated with it pulled and pushed. Grüneisen's relation gives the expansion, at the volume of 0 K. A potential's phonons can change erratically with strain. Which axis expands most is often wrong. The potential gives the forces and stresses. Our own scripts relax the crystal and take its compliance and force constants by finite differences, phonopy interpolates those, and the scripts sum over the modes."}, "structure": {"cell": {"a": 9.362}, "sites": [["Ca", "8c", 0.2499, 0.2499, 0.2499], ["Al", "12d", 0.25, 0.5, 0], ["W", "2a", 0, 0, 0], ["O", "8c", 0.1095, 0.1095, 0.1095], ["O", "24g", 0.1542, 0.1542, 0.542]], "relaxed_in": "r²SCAN", "starting_structure": "a calculated one from the Materials Project"}, "values": {"mean_linear_thermal_expansion_at_300_K_by_a_learned_potential_in_10⁻⁶/K": null, "mean_linear_thermal_expansion_from_300_to_1000_K_by_a_learned_potential_in_10⁻⁶/K": null, "mean_Grüneisen_parameter_at_300_K_by_a_learned_potential": null, "thermal_pressure_coefficient_at_300_K_by_a_learned_potential_in_MPa/K": null, "Reuss_bulk_modulus_at_300_K_by_a_learned_potential_in_GPa": null, "heat_capacity_at_constant_pressure_at_300_K_by_a_learned_potential_in_J/(K·mol_of_atoms)": null, "thermal_expansion_along_a_at_300_K_by_a_learned_potential_in_10⁻⁶/K": null, "thermal_expansion_along_b_at_300_K_by_a_learned_potential_in_10⁻⁶/K": null, "thermal_expansion_along_c_at_300_K_by_a_learned_potential_in_10⁻⁶/K": null}, "notes_on_the_results": {"notes": ["Thermal expansion, quasi-harmonic to first order, in the learned potential PET-OMAD, which learned PBEsol: not settled, since on a structure that the potential relaxed and DFT didn't, the crystal's phonons, averaged over its pulls and pushes, have an imaginary mode of 54i cm⁻¹ at q = (1/5, 1/5, 1/10), which has 59% of its kinetic energy on O. It may be unstable, or turn so under a slight strain, but a potential can also invent such a mode. Here q is in the reciprocal axes of the conventional cell."]}, "run_times": {"this_calculation": ["The learned potential PET-OMAD, relaxation (27 atoms): 12 s on 4 vCPUs (AMD EPYC).", "The learned potential PET-OMAD, relaxation, and quasi-harmonic phonons in supercells (27-atom unit cell): 2.9 min on 4 vCPUs (AMD EPYC).", "Together these used 12 vCPU-minutes."]}}